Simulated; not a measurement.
{"formula": "Ti4ZnC2S", "space_group": "P-6m2", "property": "relaxed structure and formation energy", "method": {"name": "r²SCAN", "program": "dft", "known_error": "On alloys and other crystals with few anions or none in our tests, it missed measured formation enthalpies by 0.05 eV per atom and volumes by 1.5% on average. Its competing phases and elements may have used any of our builds. Put on one zero, their energies agreed within 0.13 meV per atom in nine of ten, but about one magnetic run in fifty ended in another state."}, "notes": ["A learned potential took the relaxation's first steps, and DFT finished it. No distortion of lower symmetry was looked for, except any that an order of spins or orbitals brings, so the crystal may be unstable against one.", "The hull is built from a list of measured and predicted phases of these elements, in the same method. Most of those were relaxed by a learned potential and then loosely by DFT, which in a few left the potential's cell as it was.", "In our tests the cohesive energies of 22 transition metals missed by 0.4 eV per atom on average, and a compound carries its elements' errors in proportion.", "The states at the Fermi level are averaged over about 0.1 eV.", "A label such as Ti1 counts that element's sites, in the structure's order.", "Our list of phases has no other structure of this formula, so none was compared."], "structure": {"cell": {"a": 3.126, "c": 12.418}, "sites": [["Ti", "2g", 0, 0, 0.3625], ["Ti", "2h", "1/3", "2/3", 0.18], ["Zn", "1a", 0, 0, 0], ["C", "2i", "2/3", "1/3", 0.2688], ["S", "1d", "1/3", "2/3", 0.5]], "relaxed_in": "r²SCAN", "before_relaxation": {"source": "a calculated one from the Open Quantum Materials Database", "space_group": "P-6m2", "cell": {"a": 3.131, "c": 12.45}, "sites": [["Ti", "2g", 0, 0, 0.3624], ["Ti", "2h", "1/3", "2/3", 0.1795], ["Zn", "1a", 0, 0, 0], ["C", "2i", "2/3", "1/3", 0.2682], ["S", "1d", "1/3", "2/3", 0.5]]}}, "values": {"formation_energy_eV_per_atom": -1.013, "energy_above_hull_meV_per_atom": 40, "cohesive_energy_eV_per_atom": 5.81, "band_gap_eV": 0.0, "states_at_fermi_level_per_eV_per_atom": 0.37, "unenhanced_sommerfeld_coefficient_mJ_per_K2_per_mol_of_atoms": 0.86, "density_g_per_cm3": 4.95, "volume_Å3_per_atom": 13.13, "magnetic_order": "none", "dimensions_of_bonding": 3, "is_polar": false, "nearest_neighbours_Å": {"Ti–C": 2.11, "Ti–S": 2.48, "Ti–Zn": 2.87}, "neighbours": {"Ti1": "3 C at 2.15 Å, 3 S at 2.48 Å and 10 Ti (3 at 2.90, 6 at 3.13 and 1 at 3.42 Å) [TiC₃S₃ octahedron, angles 78 to 94°]", "Ti2": "3 C at 2.11 Å, 3 Zn at 2.87 Å and 9 Ti (3 at 2.90 and 6 at 3.13 Å)", "Zn": "6 Ti at 2.87 Å and 6 Zn at 3.13 Å [anticuboctahedron]", "C": "6 Ti (3 at 2.11 and 3 at 2.15 Å)", "S": "6 Ti at 2.48 Å"}, "lowest_mixture_of_other_formulas": [{"formula": "Ti2CS", "space_group": "P6_3/mmc", "share_of_atoms": 0.5, "formation_energy_eV_per_atom": -1.427, "structure_is_from": "the Materials Project"}, {"formula": "Ti3Zn3C", "space_group": "Fd-3m", "share_of_atoms": 0.292, "formation_energy_eV_per_atom": -0.521, "structure_is_from": "the Materials Project"}, {"formula": "Ti3C2", "space_group": "Fddd", "share_of_atoms": 0.208, "formation_energy_eV_per_atom": -0.903, "structure_is_from": "Alexandria"}], "energy_above_that_mixture_meV_per_atom": 40}, "notes_on_the_results": {"notes": ["Through its 3 C and 3 S, Ti1 shares a face with 1 Ti, edges with 9 Ti, and corners with 9 Ti (Ti–C/S–Ti 137 to 179°). Through its 3 C, Ti2 shares edges with 3 Ti, and corners with 9 Ti (Ti–C–Ti 95 to 179°). That count leaves out Zn.", "The formation energy is relative to ω-Ti (lower in r²SCAN than its usual form), hcp Zn, graphite and orthorhombic S₈.", "No lower state came from starting with parallel spins."]}, "run_times": {"relaxation_and_ground_state": ["The learned potential PET-MAD, first guess at the structure, which DFT may not use (8 atoms): 12 s on 4 vCPUs (AMD EPYC).", "r²SCAN single point, 5 runs (8 atoms): from 7 s (363 k-points, light settings) to 17 s (1,024 k-points) on 4 vCPUs (AMD EPYC), summing to 62 s.", "r²SCAN relaxation (8 atoms, 432 k-points, 6 steps): 21 s on 4 vCPUs (AMD EPYC).", "r²SCAN single point with band energies (8 atoms, 676 k-points, bands at 204 k-points): 19 s on 4 vCPUs (AMD EPYC).", "Together these used 7.6 vCPU-minutes."]}}